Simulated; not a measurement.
{"formula": "CoNi2Pt3", "space_group": "Cmmm", "property": "plasma frequency and Fermi velocity", "method": {"name": "r²SCAN", "program": "The DFT code and BoltzTraP2 26.3.1", "known_error": "In our tests on 28 metals, its plasma frequencies missed the measured ones by 13% in the median and were mostly too high, most of all in the magnets Fe and FeSn, at 1.7 and 2.6 times the measured."}, "notes": ["The sums over the Fermi surface are at 300 K, without spin–orbit coupling. The plasma frequency is Drude's, unscreened. All electrons are taken to have one mean free path λ, which isn't calculated. Correlations that make electrons heavier are left out.", "These are the figures of the magnetic order that is given, and can change much with that order.", "The remaining notes are on the crystal's structure and ground state.", "r²SCAN puts the magnetic metals Cr, Fe and Co too low in energy beside many of their compounds, so one that has been made can seem unstable, most of all where that element is among its competing phases.", "r²SCAN can give a metal moments that are too large, or that the real one lacks, and can choose the wrong order."], "caution": "Some of these results are doubtful; see the notes after them.", "structure": {"cell": {"a": 3.808, "b": 11.447, "c": 7.262}, "sites": [["Co", "4i", 0, 0.3296, 0], ["Ni", "2a", 0, 0, 0], ["Ni", "2d", 0, 0, 0.5], ["Ni", "4j", 0, 0.3316, 0.5], ["Pt", "4l", 0, 0.5, 0.2496], ["Pt", "8n", 0, 0.1662, 0.2501]], "relaxed_in": "r²SCAN", "starting_structure": "a calculated one from the Alexandria database"}, "values": {"plasma_frequency_eV": 6.13, "rms_fermi_velocity_1e5_m_per_s": 4.5, "resistivity_times_mean_free_path_1e-16_ohm_m2": 7.79, "lowest_plasma_frequency_eV": 5.58, "highest_plasma_frequency_eV": 6.4, "resistivity_times_mean_free_path_along_best_axis_1e-16_ohm_m2": 6.93, "resistivity_times_mean_free_path_along_worst_axis_1e-16_ohm_m2": 9.37, "spin_polarisation_of_current_percent": 50}, "ground_state": {"method": "r²SCAN", "program": "dft", "energy_above_hull_meV_per_atom": 5, "magnetic_order": "ferromagnetic"}, "notes_on_the_results": {"notes": ["The plasma frequency is 6.40 eV along a, 6.38 along b and 5.58 along c, with a root mean square of 6.13.", "The resistivity times λ is 6.93 × 10⁻¹⁶ Ω m² along a, 7.45 along b and 9.37 along c, with a harmonic mean of 7.79.", "The mean plasma frequency is 5.30 eV for the majority spin and 3.07 eV for the minority spin, which add in squares. In these sums the two spins have 0.16 and 0.78 states per eV and atom, with root-mean-square velocities of 9.40 and 2.48 × 10⁵ m/s. With one relaxation time, the current's spin polarisation is 50%, in favour of the majority spin.", "A check of the slopes at some points suggests that the interpolation makes the plasma frequency about 6% too low."]}, "run_times": {"this_property": ["r²SCAN single point with band energies, 62 runs (12 atoms, 540 k-points, spin-polarised): from 35 s (bands at 292 k-points) to 96 s (bands at 320 k-points) on 16 vCPUs (AMD EPYC), summing to 47 min.", "BoltzTraP2, band interpolation and Boltzmann transport, 4 runs (12 atoms): from 40 s (21 bands, 99 irreducible k-points) to 66 s (22 bands, 1,463 irreducible k-points) on 4 vCPUs (AMD EPYC), summing to 3.4 min.", "BoltzTraP2, band interpolation and Boltzmann transport, 2 runs (12 atoms, 23 bands): 2.0 min (4,113 irreducible k-points) and 8.5 min (11,340 irreducible k-points) on 32 vCPUs.", "Together these used 18 vCPU-hours."]}}